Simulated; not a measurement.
{"series": "Ions by the loss of Cl from GeClBrₙ, in the gas", "what_changes": "the number of Br ligands, n", "about": "These values are gathered from the members' own records, and the series may have further members that aren't given here. A pair of members is compared in the methods that have both. The methods disagree on it if two put it in opposite orders, each by more than any stated margin, and it's otherwise too close to tell if one is within that margin. Signs are counted likewise. A percentage is null where the mean size is within the margin. Agreement between methods doesn't show that they're right.", "quantities": [{"quantity": "the threshold at 0 K of dissociative attachment, with the electron on what is lost, in eV", "methods_and_checks": ["A threshold is the least energy that an electron has to bring for the parts at rest, with no barrier or resonance calculated, and a negative one means that the step gives out energy. Single points in PySCF, in a triple-zeta basis with diffuse functions (quadruple zeta for CCSD(T)), on ωB97X-D3(BJ) structures, with a shared spin–orbit shift and, unless the value is vertical, zero-point energy. A member may never have been made. Each ion has the lowest form that any start reached. Other isomers weren't searched for, and may lie lower. Thresholds of attachment aren't checked against measurements."], "members": [{"member": "e⁻ + GeCl → Ge + Cl⁻", "note": "One determinant may give only part of the spin–orbit lowering of the free Ge, so thresholds that produce it may be too high.", "ωB97M-V": 0.48, "PBE0-D3(BJ)": 0.57, "r²SCAN-D4": 0.6, "B2GP-PLYP-D3(BJ)": 0.52, "CCSD(T)": 0.45}, {"member": "e⁻ + GeClBr → GeBr + Cl⁻", "ωB97M-V": 0.43, "PBE0-D3(BJ)": 0.5, "r²SCAN-D4": 0.5, "B2GP-PLYP-D3(BJ)": 0.48, "CCSD(T)": 0.45}, {"member": "e⁻ + GeClBr2 → GeBr2 + Cl⁻", "ωB97M-V": -1.58, "PBE0-D3(BJ)": -1.39, "r²SCAN-D4": -1.36, "B2GP-PLYP-D3(BJ)": -1.5, "CCSD(T)": -1.54}, {"member": "e⁻ + GeClBr3 → GeBr3 + Cl⁻", "ωB97M-V": 0.05, "PBE0-D3(BJ)": 0.05, "r²SCAN-D4": -0.03, "B2GP-PLYP-D3(BJ)": 0.11, "CCSD(T)": 0.17}], "agreement": {"margin": 0.05, "all methods": {"on_each_member's_sign": {"agree": 3, "disagree": 0, "too_close_to_tell": 1}, "on_each_pair's_order": {"agree": 5, "disagree": 0, "too_close_to_tell": 1}}, "PBE0-D3(BJ) against ωB97M-V": {"on_each_member's_sign": {"agree": 3, "disagree": 0, "too_close_to_tell": 1}, "on_each_pair's_order": {"agree": 5, "disagree": 0, "too_close_to_tell": 1}, "mean_difference": 0.0875, "mean_absolute_difference_as_percent_of_the_mean_size": 13.8, "mean_absolute_difference_in_changes_between_members_as_percent_of_their_mean_size": 9.0}, "r²SCAN-D4 against ωB97M-V": {"on_each_member's_sign": {"agree": 3, "disagree": 0, "too_close_to_tell": 1}, "on_each_pair's_order": {"agree": 5, "disagree": 0, "too_close_to_tell": 1}, "mean_difference": 0.0825, "mean_absolute_difference_as_percent_of_the_mean_size": 19.3, "mean_absolute_difference_in_changes_between_members_as_percent_of_their_mean_size": 14.5}, "B2GP-PLYP-D3(BJ) against ωB97M-V": {"on_each_member's_sign": {"agree": 3, "disagree": 0, "too_close_to_tell": 1}, "on_each_pair's_order": {"agree": 5, "disagree": 0, "too_close_to_tell": 1}, "mean_difference": 0.0575, "mean_absolute_difference_as_percent_of_the_mean_size": 9.1, "mean_absolute_difference_in_changes_between_members_as_percent_of_their_mean_size": 2.0}, "CCSD(T) against ωB97M-V": {"on_each_member's_sign": {"agree": 3, "disagree": 0, "too_close_to_tell": 1}, "on_each_pair's_order": {"agree": 5, "disagree": 0, "too_close_to_tell": 1}, "mean_difference": 0.0375, "mean_absolute_difference_as_percent_of_the_mean_size": 8.3, "mean_absolute_difference_in_changes_between_members_as_percent_of_their_mean_size": 7.2}}}, {"quantity": "the threshold at 0 K of dissociative ionisation, in eV", "methods_and_checks": ["A threshold is the least energy that an electron has to bring for the parts at rest, with no barrier or resonance calculated, and a negative one means that the step gives out energy. Single points in PySCF, in a triple-zeta basis with diffuse functions (quadruple zeta for CCSD(T)), on ωB97X-D3(BJ) structures, with a shared spin–orbit shift and, unless the value is vertical, zero-point energy. A member may never have been made. Each ion has the lowest form that any start reached. Other isomers weren't searched for, and may lie lower. The check that follows covers only the members that are marked as within it. On 16 measured thresholds of dissociative ionisation (of halomethanes, three hydrides and three carbonyls), ωB97M-V is off by a mean of 0.25 eV (2.1%), which passes the limit of 3% that was set beforehand, as do its trends."], "members": [{"member": "e⁻ + GeCl → Ge⁺ + Cl + 2 e⁻", "ωB97M-V": 11.73, "PBE0-D3(BJ)": 11.92, "r²SCAN-D4": 12.12, "B2GP-PLYP-D3(BJ)": 11.75, "CCSD(T)": 11.77}, {"member": "e⁻ + GeClBr → GeBr⁺ + Cl + 2 e⁻", "ωB97M-V": 11.28, "PBE0-D3(BJ)": 11.37, "r²SCAN-D4": 11.46, "B2GP-PLYP-D3(BJ)": 11.25, "CCSD(T)": 11.27}, {"member": "e⁻ + GeClBr2 → GeBr2⁺ + Cl + 2 e⁻", "ωB97M-V": 11.64, "PBE0-D3(BJ)": 11.66, "r²SCAN-D4": 11.72, "B2GP-PLYP-D3(BJ)": 11.59, "CCSD(T)": 11.64}, {"member": "e⁻ + GeClBr3 → GeBr3⁺ + Cl + 2 e⁻", "ωB97M-V": 11.77, "PBE0-D3(BJ)": 11.71, "r²SCAN-D4": 11.74, "B2GP-PLYP-D3(BJ)": 11.68, "CCSD(T)": 11.75}], "agreement": {"margin": 0.05, "all methods": {"on_each_member's_sign": {"agree": 4, "disagree": 0}, "on_each_pair's_order": {"agree": 4, "disagree": 0, "too_close_to_tell": 2}}, "PBE0-D3(BJ) against ωB97M-V": {"on_each_member's_sign": {"agree": 4, "disagree": 0}, "on_each_pair's_order": {"agree": 4, "disagree": 0, "too_close_to_tell": 2}, "mean_difference": 0.06, "mean_absolute_difference_as_percent_of_the_mean_size": 0.8, "mean_absolute_difference_in_changes_between_members_as_percent_of_their_mean_size": 52.6}, "r²SCAN-D4 against ωB97M-V": {"on_each_member's_sign": {"agree": 4, "disagree": 0}, "on_each_pair's_order": {"agree": 4, "disagree": 0, "too_close_to_tell": 2}, "mean_difference": 0.155, "mean_absolute_difference_as_percent_of_the_mean_size": 1.5, "mean_absolute_difference_in_changes_between_members_as_percent_of_their_mean_size": 87.2}, "B2GP-PLYP-D3(BJ) against ωB97M-V": {"on_each_member's_sign": {"agree": 4, "disagree": 0}, "on_each_pair's_order": {"agree": 5, "disagree": 0, "too_close_to_tell": 1}, "mean_difference": -0.0375, "mean_absolute_difference_as_percent_of_the_mean_size": 0.4, "mean_absolute_difference_in_changes_between_members_as_percent_of_their_mean_size": 22.4}, "CCSD(T) against ωB97M-V": {"on_each_member's_sign": {"agree": 4, "disagree": 0}, "on_each_pair's_order": {"agree": 5, "disagree": 0, "too_close_to_tell": 1}, "mean_difference": 0.0025, "mean_absolute_difference_as_percent_of_the_mean_size": 0.2, "mean_absolute_difference_in_changes_between_members_as_percent_of_their_mean_size": 12.2}}}, {"quantity": "the threshold at 0 K of dissociative attachment, with the electron on what remains, in eV", "methods_and_checks": ["A threshold is the least energy that an electron has to bring for the parts at rest, with no barrier or resonance calculated, and a negative one means that the step gives out energy. Single points in PySCF, in a triple-zeta basis with diffuse functions (quadruple zeta for CCSD(T)), on ωB97X-D3(BJ) structures, with a shared spin–orbit shift and, unless the value is vertical, zero-point energy. A member may never have been made. Each ion has the lowest form that any start reached. Other isomers weren't searched for, and may lie lower. Thresholds of attachment aren't checked against measurements."], "members": [{"member": "e⁻ + GeCl → Ge⁻ + Cl", "ωB97M-V": 2.91, "PBE0-D3(BJ)": 2.78, "r²SCAN-D4": 2.73, "B2GP-PLYP-D3(BJ)": 2.87, "CCSD(T)": 2.7}, {"member": "e⁻ + GeClBr → GeBr⁻ + Cl", "ωB97M-V": 2.7, "PBE0-D3(BJ)": 2.62, "r²SCAN-D4": 2.6, "B2GP-PLYP-D3(BJ)": 2.67, "CCSD(T)": 2.57}, {"member": "e⁻ + GeClBr2 → GeBr2⁻ + Cl", "ωB97M-V": 0.39, "PBE0-D3(BJ)": 0.47, "r²SCAN-D4": 0.52, "B2GP-PLYP-D3(BJ)": 0.41, "CCSD(T)": 0.34}, {"member": "e⁻ + GeClBr3 → GeBr3⁻ + Cl", "ωB97M-V": -0.23, "PBE0-D3(BJ)": -0.16, "r²SCAN-D4": -0.17, "B2GP-PLYP-D3(BJ)": -0.17, "CCSD(T)": -0.17}], "agreement": {"margin": 0.05, "all methods": {"on_each_member's_sign": {"agree": 4, "disagree": 0}, "on_each_pair's_order": {"agree": 6, "disagree": 0}}, "PBE0-D3(BJ) against ωB97M-V": {"on_each_member's_sign": {"agree": 4, "disagree": 0}, "on_each_pair's_order": {"agree": 6, "disagree": 0}, "mean_difference": -0.015, "mean_absolute_difference_as_percent_of_the_mean_size": 5.8, "mean_absolute_difference_in_changes_between_members_as_percent_of_their_mean_size": 6.6}, "r²SCAN-D4 against ωB97M-V": {"on_each_member's_sign": {"agree": 4, "disagree": 0}, "on_each_pair's_order": {"agree": 6, "disagree": 0}, "mean_difference": -0.0225, "mean_absolute_difference_as_percent_of_the_mean_size": 7.5, "mean_absolute_difference_in_changes_between_members_as_percent_of_their_mean_size": 9.3}, "B2GP-PLYP-D3(BJ) against ωB97M-V": {"on_each_member's_sign": {"agree": 4, "disagree": 0}, "on_each_pair's_order": {"agree": 6, "disagree": 0}, "mean_difference": 0.0025, "mean_absolute_difference_as_percent_of_the_mean_size": 2.4, "mean_absolute_difference_in_changes_between_members_as_percent_of_their_mean_size": 3.0}, "CCSD(T) against ωB97M-V": {"on_each_member's_sign": {"agree": 4, "disagree": 0}, "on_each_pair's_order": {"agree": 6, "disagree": 0}, "mean_difference": -0.0825, "mean_absolute_difference_as_percent_of_the_mean_size": 7.2, "mean_absolute_difference_in_changes_between_members_as_percent_of_their_mean_size": 7.6}}}]}